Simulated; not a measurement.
{"subject": "Diffusion of one Cu adatom on hydroxylated monoclinic HfO₂(-111), with 2.3 terminal OH and 2.3 bridging OH per nm²", "series": ["Adatoms on hydroxylated monoclinic HfO₂(-111), with 2.3 terminal OH and 2.3 bridging OH per nm², in which the adatom changes"], "substrate": "The cell has Hf₃₆H₁₂O₇₈ and one adatom, in 11.87 × 12.09 Å at 114°, and is 26.8 Å high. The slab was cut from the bulk crystal, with 3 trilayers, of which the lowest is held. Water was split on it, at places that were sought with the learned potential PET-MAD and ranked in r²SCAN+rVV10. Its back has the same ending, which is held too. Its lattice constants are r²SCAN+rVV10's. A terminal OH can lean over to bridge two Hf at almost no change of energy, so an adsorbate can move it. On the like face of ZrO₂ every OH is bridging. The clean slab was relaxed in each semilocal method, also from one random shake, which found nothing lower by over 0.02 eV.", "method": {"r²SCAN+rVV10": "Plane-wave PAW in the DFT code, with a cutoff of 570 eV (the middle of a smooth one), 2 × 2 k-points centred on Γ, Gaussian smearing of 0.01 eV extrapolated to zero, and a dipole correction. Spin is collinear, with a free moment. Each site and saddle is converged to 0.03 eV/Å on DFT's own forces, and each saddle's DFT curvature along its path is negative or nearly zero, unless a doubt says otherwise. Forces had an SCF tolerance of 1e-6 eV an atom, which is looser than the default. Each energy had the default, and the program's search for lower electronic states.", "rev-vdW-DF2": "Converged in the same way in the same cell, with a cutoff of 510 eV. Its points began at r²SCAN+rVV10's, and it had no search of its own for other sites or paths.", "PBEsol": "Converged in the same way in the same cell, with a cutoff of 510 eV. Its points began at r²SCAN+rVV10's, and it had no search of its own for other sites or paths.", "HSE06+D3(BJ)": "Single points on r²SCAN+rVV10's structures, at 510 eV, with the search for lower electronic states. D3 has its published weights, under which its coefficients can jump along a path, so the barriers are HSE06's without it. Only each route's highest saddle was repeated.", "search": "The learned potential PET-MAD-S v1.6.0, corrected to this case's 467 r²SCAN+rVV10 points, proposed the structures. From 30 unlike places it found 35 sites and traced 72 paths between sites. Exchange with the surface's atoms isn't covered. Every energy here is DFT's, but which sites a saddle joins, and the stability of each point in other directions, rest on that corrected potential. Two uncorrected potentials also relaxed starts on and between the surface's caps. DFT tried 4 proposals of theirs, which gave no site under the lowest until then. Routes that stop at a minimum beneath the surface weren't sought.", "left_out": "The energies have no zero-point or thermal part, and no spin–orbit coupling. The cell is neutral, and the surface has no defects but those named."}, "known_errors": ["Against 87 measured barriers on flat faces, mostly of metals, r²SCAN+rVV10's median error is 26% (0.08 eV), more often too high than too low, which misses our mark of 20%. Between cases that share an adatom or a substrate and differ by over 0.1 eV, it has the right order in 169 of 186 pairs, with a mean error of 47% of the mean difference. The measurements have errors too, and those of different laboratories sometimes differ severalfold. Only 9 of them aren't on metals (Ge(001), Si(001), TiO2(110), graphene), and there the median error is 31% (0.09 eV), or 26% in PBEsol.", "Against 26 measured adsorption energies of metal atoms, nearly all on metals, r²SCAN+rVV10's median error is 26% (0.53 eV; always guessing the measured median gives 15%), and it binds too strongly in 21. That misses our mark of 10%.", "A harder search from other starts, begun on another potential, was made for 19 random cases of this sort (4 slower ones, on the less symmetric faces above all, had not ended, and may do worse). It changed 1 of 18 barriers by over 0.03 eV (+0.12 eV), and 3 more had a value in only one of the searches. Rearranged structures are only met by chance, and it met one over 0.1 eV below the usual search's lowest in 4 of those cases. In one its lowest site was 0.1 eV (3%) lower.", "Thicker or wider slabs of this sort weren't tried with an adatom."], "meanings": "An adsorption energy is from the clean slab and the free atom, and is negative where the atom binds. A barrier for hopping is the highest saddle on the lowest route that was found from the adatom's lowest site to a copy of it, less that site's energy. A structure counts as rearranged, and not as a site, if an atom of the slab has left its place, or if the adatom lies over 2 Å below where it would touch the slab from above (by covalent radii). The capping O isn't counted in that height, so a site may lie between the caps or under them. At a site no such O has come off the slab. Hydrogen isn't counted in that height, and at a site the hydrogens may have turned, and one may have left its atom, by up to 4.2 Å.", "doubts": ["Some of these results are doubtful; see the notes after them."], "energies_eV": {"barrier for hopping, in any other direction": {"r²SCAN+rVV10": 0.567, "rev-vdW-DF2": 0.402, "PBEsol": 0.507, "HSE06": 0.523}, "adsorption energy at the search's lowest site, which is only metastable": {"r²SCAN+rVV10": -1.542, "rev-vdW-DF2": -1.117, "PBEsol": -1.363, "HSE06+D3(BJ)": -1.139}, "adsorption energy in a structure with a surface bond to H opened": {"r²SCAN+rVV10": -1.794, "rev-vdW-DF2": -1.206, "PBEsol": -1.4}}, "not_found": ["The barrier for hopping in the easiest direction isn't given in r²SCAN+rVV10, rev-vdW-DF2, PBEsol and HSE06, as r²SCAN+rVV10's lowest route runs below the site from which it starts, by 0.79 eV on the corrected potential (though DFT converged no well as deep), so the atom may be trapped on the way. That route's top lies 0.46, 0.39, 0.47 and 0.42 eV above the site."], "agreement_between_methods": ["The adsorption energy spans 0.425 eV among these 4 methods, or 33% of their mean size.", "The adsorption energy in a structure with a surface bond to H opened spans 0.588 eV among these 3 methods, or 40% of their mean size.", "They agree on the sign of each energy that more than one of them gives."], "rates_per_second": {"about": "At 25, 100, 250 and 400 °C, for crossing one copy of that saddle from the site that its barrier counts from, by transition-state theory with no tunnelling or recrossing. Every method takes r²SCAN+rVV10's prefactors, which treat the adatom alone, on a held slab, as a quantum harmonic oscillator. The prefactors haven't been checked against measurements, and an error of 0.1 eV in a barrier changes a rate 49-fold at 25 °C and 5.6-fold at 400 °C.", "hopping, in any other direction": {"prefactor": "8.3e12, 8.2e12, 8.1e12, 8.1e12 (from vibrations of 2.4, 4.1 and 5.1 THz at the site, and 1.7 and 3.7 THz across the saddle)", "r²SCAN+rVV10": "2.2e3, 1.8e5, 2.8e7, 4.6e8", "rev-vdW-DF2": "1.3e6, 3.1e7, 1.1e9, 7.9e9", "PBEsol": "2.2e4, 1.2e6, 1.1e8, 1.3e9", "HSE06": "1.2e4, 7.1e5, 7.4e7, 9.8e8", "fastest_over_slowest": "6.2e2, 1.7e2, 39, 17"}}, "routes_in_r²SCAN+rVV10": {"barrier for hopping, in any other direction": "On the corrected potential the route has 13 moves, of 0.2, 0.6, 1.4, 2.6, 1.6, 0.0, 0.2, 0.4, 1.7, 0.5, 1.1, 1.0 and 0.1 Å, and advances by (0.7, 7.3) Å. A move of under 0.3 Å is the surface's own rearrangement, such as a dimer's flip."}, "sites_and_saddles_in_r²SCAN+rVV10": {"lowest site": {"nearest_neighbours_A": "1 O at 2.01, 1 O at 2.09, 1 H at 2.59, 1 Hf at 2.67, 1 Hf at 2.92", "height_over_the_clean_slab's_outermost_atom_A": -0.14, "most_displaced_atom_of_the_slab_but_any_H_that_keeps_its_bond": "O, by 0.27 Å", "adatom's_Bader_charge_e": 0.15, "adatom's_Hirshfeld_moment_muB": 0.54, "cell's_moment_muB": 1.0, "highest_filled_and_lowest_empty_level_at_the_sampled_k_points_from_the_vacuum_eV": {"r²SCAN+rVV10": [-4.3, -2.93], "HSE06+D3(BJ)": [-4.34, -2.46]}, "atoms_around_the_adatom_A": "Cu 0.00 0.00 0.00; O -1.74 -0.96 -0.30; O 0.45 -1.00 -1.78; H -2.51 -0.62 0.16; Hf 1.41 1.05 -2.01; Hf -1.59 -0.54 -2.39; O 3.15 0.23 -1.06; O 0.33 2.94 -1.61; O -0.37 1.05 -3.21; O -2.69 1.29 -2.16; H 3.65 0.95 -0.60; H -2.62 -2.81 -0.60; Hf 0.91 -2.99 -2.35; O -1.19 -2.52 -3.06; Hf -1.45 2.88 -2.63"}, "saddle of the hop in the easiest direction, whose barrier isn't given": {"energy_over_the_lowest_site_eV": 0.461, "nearest_neighbours_A": "1 O at 2.05, 1 Hf at 2.69", "height_over_the_clean_slab's_outermost_atom_A": -0.28, "most_displaced_atom_of_the_slab_but_any_H_that_keeps_its_bond": "Hf, by 0.10 Å", "adatom's_Bader_charge_e": 0.1, "adatom's_Hirshfeld_moment_muB": 0.66, "cell's_moment_muB": 1.0, "highest_filled_and_lowest_empty_level_at_the_sampled_k_points_from_the_vacuum_eV": {"r²SCAN+rVV10": [-4.26, -2.91], "HSE06+D3(BJ)": [-4.23, -2.46]}, "adatom's_rough_share_of_the_motion_along_the_path": 0.91, "atoms_around_the_adatom_A": "Cu 0.00 0.00 0.00; O 0.61 -0.12 -1.95; Hf -1.48 -0.72 -2.12; O 0.75 2.46 -0.90; O -1.87 1.36 -1.66; O 1.40 -2.55 -0.27; H 2.19 -2.58 0.28; O -0.33 -2.52 -2.26; Hf 1.68 -2.00 -2.22; Hf 1.84 1.47 -2.52; H 1.27 3.20 -0.49; H -3.40 0.98 0.25; O -2.69 -2.29 -1.44; Hf -0.92 3.24 -1.99; O 0.09 2.31 -3.44; O 3.61 1.44 -1.43"}, "saddle of the hop in another direction": {"energy_over_the_lowest_site_eV": 0.567, "nearest_neighbours_A": "1 O at 2.13, 1 O at 2.56, 1 H at 2.72, 1 O at 2.72, 1 Hf at 2.80, 1 Hf at 2.99", "height_over_the_clean_slab's_outermost_atom_A": -0.05, "most_displaced_atom_of_the_slab_but_any_H_that_keeps_its_bond": "O, by 0.19 Å", "adatom's_Bader_charge_e": 0.09, "adatom's_Hirshfeld_moment_muB": 0.65, "cell's_moment_muB": 1.0, "highest_filled_and_lowest_empty_level_at_the_sampled_k_points_from_the_vacuum_eV": {"r²SCAN+rVV10": [-4.28, -3.17], "HSE06+D3(BJ)": [-4.26, -2.69]}, "adatom's_rough_share_of_the_motion_along_the_path": 0.91, "atoms_around_the_adatom_A": "Cu 0.00 0.00 0.00; O -1.37 0.21 -1.62; O 2.51 -0.07 -0.49; H 1.92 -1.79 -0.71; O 0.94 -0.12 -2.55; Hf -0.28 -1.74 -2.17; Hf -0.13 1.74 -2.43; O 1.44 -2.53 -1.16; H 3.21 -0.03 0.17; O 1.87 2.27 -2.26; Hf 2.94 0.42 -2.45; H -2.15 3.44 0.05; Hf -3.18 0.19 -2.72"}, "other site 1": {"energy_over_the_lowest_site_eV": 0.096, "nearest_neighbours_A": "1 O at 1.93, 1 O at 2.34, 1 H at 2.57, 1 Hf at 2.67, 1 Hf at 3.05", "height_over_the_clean_slab's_outermost_atom_A": -0.01, "most_displaced_atom_of_the_slab_but_any_H_that_keeps_its_bond": "O, by 0.57 Å", "adatom's_Bader_charge_e": 0.15, "adatom's_Hirshfeld_moment_muB": 0.55, "cell's_moment_muB": 1.0, "highest_filled_and_lowest_empty_level_at_the_sampled_k_points_from_the_vacuum_eV": {"r²SCAN+rVV10": [-4.31, -2.85]}, "atoms_around_the_adatom_A": "Cu 0.00 0.00 0.00; O -1.65 -0.90 -0.40; O 0.45 -1.23 -1.94; H -2.46 -0.73 0.08; Hf 1.38 0.81 -2.14; Hf -1.60 -0.77 -2.48; O 0.31 2.70 -1.74; O 3.13 -0.01 -1.19; O -0.40 0.82 -3.34; O -2.72 1.07 -2.33; H 3.62 0.72 -0.73; Hf -1.48 2.65 -2.77; Hf 0.88 -3.21 -2.46"}, "other site 2": {"energy_over_the_lowest_site_eV": 0.342, "nearest_neighbours_A": "1 O at 2.02, 1 O at 2.14, 1 H at 2.65, 1 Hf at 2.69, 1 Hf at 3.15", "height_over_the_clean_slab's_outermost_atom_A": -0.12, "most_displaced_atom_of_the_slab_but_any_H_that_keeps_its_bond": "O, by 0.73 Å", "adatom's_Bader_charge_e": 0.1, "adatom's_Hirshfeld_moment_muB": 0.61, "cell's_moment_muB": 1.0, "highest_filled_and_lowest_empty_level_at_the_sampled_k_points_from_the_vacuum_eV": {"r²SCAN+rVV10": [-3.92, -2.46]}, "atoms_around_the_adatom_A": "Cu 0.00 0.00 0.00; O -1.55 1.26 -0.31; O 0.47 0.93 -1.87; H -2.35 1.21 0.22; Hf 0.88 -1.20 -2.24; Hf -1.61 1.29 -2.38; O -0.38 -2.81 -1.61; O -1.20 -0.71 -3.01; O 2.90 -0.59 -2.18; Hf 1.40 2.82 -2.14; O -3.25 -1.74 -1.03; O 3.06 2.05 -1.08"}, "other site 3": {"energy_over_the_lowest_site_eV": 0.383, "nearest_neighbours_A": "1 O at 1.94, 1 O at 2.27, 1 H at 2.63, 1 Hf at 2.69, 1 Hf at 3.01", "height_over_the_clean_slab's_outermost_atom_A": -0.04, "most_displaced_atom_of_the_slab_but_any_H_that_keeps_its_bond": "O, by 1.00 Å, with its neighbours 1 H at 0.96, 1 Hf at 1.98 Å", "adatom's_Bader_charge_e": 0.14, "adatom's_Hirshfeld_moment_muB": 0.55, "cell's_moment_muB": 1.0, "highest_filled_and_lowest_empty_level_at_the_sampled_k_points_from_the_vacuum_eV": {"r²SCAN+rVV10": [-4.23, -2.8]}, "atoms_around_the_adatom_A": "Cu 0.00 0.00 0.00; O -1.65 -0.93 -0.39; O 0.46 -1.14 -1.91; H -2.47 -0.88 0.11; Hf 1.39 0.90 -2.11; Hf -1.60 -0.69 -2.46; O 0.31 2.77 -1.71; O 3.13 0.06 -1.17; O -0.39 0.91 -3.31; O -2.71 1.15 -2.28; H 3.63 0.77 -0.69; Hf 0.89 -3.13 -2.44; H -2.77 2.97 -0.48; Hf -1.45 2.74 -2.77"}, "structure with a surface bond to H opened": {"found": "Apart from the search, by a relaxation that began with the atom inside such a bond. Here one O–H bond has gone from 0.99 to 3.27 Å, with that H 1.48 Å from the adatom. Any other method relaxed this structure.", "nearest_neighbours_A": "1 H at 1.48, 1 O at 1.86, 1 O at 1.93", "height_over_the_clean_slab's_outermost_atom_A": 0.14, "most_displaced_atom_of_the_slab_but_any_H_that_keeps_its_bond": "H, by 2.50 Å, with its neighbours 1 Cu at 1.48 Å", "adatom's_Hirshfeld_moment_muB": 0.67, "atoms_around_the_adatom_A": "Cu 0.00 0.00 0.00; H 0.68 0.08 1.31; O -0.98 -0.80 -1.36; O 0.41 1.79 -0.58; H 1.20 2.00 -0.07; O 1.89 -1.78 -1.84; O -1.34 1.63 -2.61; Hf 0.08 -1.76 -2.89; Hf 0.64 2.17 -2.66; O 1.06 0.21 -3.33; Hf -2.59 -0.01 -2.36; O 2.68 1.80 -2.02; Hf 3.13 -0.25 -2.61"}}, "clean_surface": {"band_edges_on_a_Γ_centred_2x2_mesh_from_the_vacuum_eV": {"r²SCAN+rVV10": [-7.01, -2.15], "HSE06+D3(BJ)": [-7.74, -1.76]}, "the_same_at_the_k_points_of_the_adatom's_runs,_which_can_miss_the_edges": {"r²SCAN+rVV10": [-7.01, -2.15], "HSE06+D3(BJ)": [-7.74, -1.76]}}, "free_atom": {"moment_muB": {"r²SCAN+rVV10": 1.0, "rev-vdW-DF2": 1.0, "PBEsol": 1.0, "HSE06+D3(BJ)": 1.0}}, "notes_on_the_results": {"doubts": ["The search's lowest site opens no bond of the surface's caps. A separate start, with the atom inside one of the surface's bonds to H, ended with one O–H bond open, 0.25 eV lower in r²SCAN+rVV10. So any barriers are those of a metastable adatom, and the barrier to that reaction wasn't calculated.", "The search in r²SCAN+rVV10 ended with a site or path that DFT hadn't converged and that might change a barrier.", "The search in r²SCAN+rVV10 stopped at its limit of paths or time, with rival routes untraced, so a barrier may be too high."]}, "run_times": ["r²SCAN+rVV10 relaxation of a clean slab (126 atoms): 863 s on 16 vCPUs (AMD EPYC).", "search for sites and paths on the learned potential PET-MAD-S v1.6.0 (127 atoms): 10,229 s on 16 vCPUs (AMD EPYC).", "r²SCAN+rVV10 single points that steer the search in the DFT code, 33 runs (127 atoms): 256 to 944 s each on 16 vCPUs (AMD EPYC, AMD EPYC 9755, Intel Xeon, Intel Xeon Platinum 8488C).", "search for sites and paths on the learned potential PET-MAD-S v1.6.0, corrected to the DFT points so far, 8 runs (127 atoms): 11,064 to 23,504 s each on 16 vCPUs (AMD EPYC, Intel Xeon).", "r²SCAN+rVV10 points that settle a minimum, and its search for lower states, in the DFT code (127 atoms): 2,537 s on 16 vCPUs (AMD EPYC).", "r²SCAN+rVV10 points that settle a saddle, and its search for lower states, in the DFT code, 6 runs (127 atoms): 1,827 to 5,702 s each on 16 vCPUs (Intel Xeon).", "r²SCAN+rVV10 points that settle a minimum, and its search for lower states, in the DFT code, 12 runs (127 atoms): 79 to 216 s each on one H100.", "search for sites between the caps, on the learned potential PET-MAD-S v1.6.0 (127 atoms): 219 s on 16 vCPUs (Intel Xeon).", "search for sites between the caps, on the learned potential PET-OMat-S v1.0.0 (127 atoms): 235 s on 16 vCPUs (AMD EPYC).", "r²SCAN+rVV10 single points that steer the search in the DFT code, 56 runs (127 atoms): 12 to 29 s each on one H100.", "r²SCAN+rVV10 points that settle a saddle, and its search for lower states, in the DFT code, 20 runs (127 atoms): 67 to 286 s each on one H100.", "r²SCAN+rVV10 single point of a clean slab, with the search for lower states, in the DFT code (126 atoms): 484 s on 16 vCPUs (AMD EPYC).", "r²SCAN+rVV10 states of a free atom in the DFT code (1 atoms): 40 s on 8 vCPUs (AMD EPYC).", "r²SCAN+rVV10 single point of a clean slab, for its band edges, in the DFT code (126 atoms): 13 s on one H100.", "rev-vdW-DF2 relaxation of a clean slab, 2 runs (126 atoms): 15 to 28 s each on one H100.", "rev-vdW-DF2 points that settle a minimum, and its search for lower states, in the DFT code, 3 runs (127 atoms): 44 to 65 s each on one H100.", "PBEsol relaxation of a clean slab, 2 runs (126 atoms): 20 to 24 s each on one H100.", "PBEsol points that settle a minimum, and its search for lower states, in the DFT code, 3 runs (127 atoms): 54 to 59 s each on one H100.", "r²SCAN+rVV10 single points for the adatom's vibrations in the DFT code, 3 runs (127 atoms): 43 to 46 s each on one H100.", "rev-vdW-DF2 single point of a clean slab, with the search for lower states, in the DFT code (126 atoms): 16 s on one H100.", "rev-vdW-DF2 states of a free atom in the DFT code (1 atoms): 20 s on 8 vCPUs (AMD EPYC).", "rev-vdW-DF2 points that settle a saddle, and its search for lower states, in the DFT code, 4 runs (127 atoms): 73 to 223 s each on one H100.", "PBEsol single point of a clean slab, with the search for lower states, in the DFT code (126 atoms): 23 s on one H100.", "PBEsol states of a free atom in the DFT code (1 atoms): 11 s on 8 vCPUs (AMD EPYC).", "PBEsol points that settle a saddle, and its search for lower states, in the DFT code, 4 runs (127 atoms): 60 to 98 s each on one H100.", "HSE06+D3(BJ) single point of a clean slab, with the search for lower states, in the DFT code (126 atoms): 91 s on one H100.", "HSE06+D3(BJ) states of a free atom in the DFT code (1 atoms): 29 s on 8 vCPUs (AMD EPYC).", "HSE06+D3(BJ) single point of a clean slab, for its band edges, in the DFT code (126 atoms): 14 s on one H100.", "HSE06+D3(BJ) single points, with the search for lower states, in the DFT code (127 atoms): 262 s on one H100."]}